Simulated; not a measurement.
{"formula": "V5ZnAl4", "space_group": "P4/mmm", "property": "Bader charges", "method": {"name": "r²SCAN, with Bader's analysis of the density", "program": "our DFT code", "known_error": "In our tests on over 100 crystals, our DFT code's and VASP's mean charges of an element differed by 0.01 e in the median, and by about 0.3 e at most, in perchlorates, where our DFT code's match a calculation with all the electrons."}, "notes": ["Sites are numbered by element in the order of the structure's list, and are given only where an element's atoms differ by 0.05 e or more.", "A Bader charge is not an oxidation state: in a salt it's usually smaller, and in an alloy it also counts how the atoms share the space.", "Our own script averages the atoms' charges, and gives any maximum of the density on a bond between two like atoms of a non-metal or metalloid to those atoms.", "Electrons between the atoms, as in an electride, count as an atom's unless the density has a maximum there.", "The remaining notes are on the crystal's structure and ground state.", "r²SCAN can give a metal moments that are too large, or that the real one lacks, and can choose the wrong order.", "r²SCAN's large moments on V made several metals' volumes over 5% too large in our tests."], "values": {"mean_charges_e": {"V": 0.32, "Zn": -0.59, "Al": -0.25}, "charges_of_unlike_sites_e": {"V1": 0.27, "V2": 0.25, "V3": 0.42, "Al1": -0.28, "Al2": -0.22}, "mean_basin_volumes_Å3": {"V": 13.3, "Zn": 15.9, "Al": 15.2}}, "structure": {"cell": {"a": 2.665, "c": 20.217}, "sites": [["V", "1a", 0, 0, 0], ["V", "2g", 0, 0, 0.2031], ["V", "2g", 0, 0, 0.4002], ["Zn", "1d", 0.5, 0.5, 0.5], ["Al", "2h", 0.5, 0.5, 0.1012], ["Al", "2h", 0.5, 0.5, 0.3013]], "relaxed_in": "r²SCAN", "starting_structure": "a calculated one from the Alexandria database"}, "ground_state": {"method": "r²SCAN", "program": "our DFT code", "energy_above_hull_meV_per_atom": 38, "magnetic_order": "antiferromagnetic"}, "run_times": {"this_property": ["Our DFT code, r²SCAN single point with Bader charges (20 atoms, 400 k-points, spin-polarised): 34 s on 16 vCPUs (AMD EPYC)."]}}